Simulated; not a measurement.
{"formula": "KLiSnF6", "space_group": "P-31c", "property": "Bader charges", "method": {"name": "r²SCAN, with Bader's analysis of the density", "program": "our DFT code", "known_error": "In our tests on over 100 crystals, our DFT code's and VASP's mean charges of an element differed by 0.01 e in the median, and by about 0.3 e at most, in perchlorates, where our DFT code's match a calculation with all the electrons."}, "notes": ["A Bader charge is not an oxidation state: in a salt it's usually smaller, and in an alloy it also counts how the atoms share the space.", "Our own script averages the atoms' charges, and gives any maximum of the density on a bond between two like atoms of a non-metal or metalloid to those atoms.", "The values leave out spin–orbit coupling.", "The remaining notes are on the crystal's structure and ground state.", "The gap of a halide in r²SCAN is typically 25 to 35% too narrow, by our tests."], "structure": {"cell": {"a": 5.313, "c": 11.498}, "sites": [["K", "2b", 0, 0, 0], ["Li", "2c", "1/3", "2/3", 0.25], ["Sn", "2d", "2/3", "1/3", 0.25], ["F", "12i", 0.0091, 0.3773, 0.6539]], "relaxed_in": "r²SCAN", "starting_structure": "a calculated one from the Alexandria database"}, "values": {"mean_charges_e": {"K": 0.92, "Li": 0.92, "Sn": 2.82, "F": -0.78}, "mean_basin_volumes_Å3": {"K": 20.5, "Li": 3.0, "Sn": 9.3, "F": 16.7}}, "ground_state": {"method": "r²SCAN", "program": "our DFT code", "energy_above_hull_meV_per_atom": 14, "magnetic_order": "none"}, "notes_on_the_results": {"notes": ["The basins leave out 5% of the cell, where the density is under 0.001 electrons per bohr³."]}, "run_times": {"this_property": ["Our DFT code, r²SCAN single point with Bader charges (18 atoms, 196 k-points): 38 s on 4 vCPUs (Intel Xeon)."]}}